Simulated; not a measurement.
{"formula": "Ca2CoSi2", "space_group": "C2/m", "property": "altermagnetism and spin splitting", "method": {"name": "r²SCAN", "program": "dft", "known_error": "Its classing of a given order agreed with a second analysis for all 137 antiferromagnets in our tests, so it is as sure as the calculated order and structure."}, "notes": ["In the calculated order, spins are opposed in half of the Co–Co pairs at 3.08 Å and in all at 4.18 Å. The real crystal's pattern can be another.", "The remaining notes are on the crystal's structure and ground state.", "r²SCAN puts the magnetic metals Cr, Fe and Co too low in energy beside many of their compounds, so one that has been made can seem unstable, most of all where that element is among its competing phases."], "caution": "The crystal's structure or ground state is in some doubt; see the notes after the results.", "structure": {"cell": {"a": 10.885, "b": 4.177, "c": 10.15, "beta": 120.45}, "sites": [["Ca", "4i", -0.0045, 0, 0.3288], ["Ca", "4i", 0.1878, 0, 0.1046], ["Co", "4i", 0.277, 0, 0.6233], ["Si", "4i", 0.3319, 0, 0.4353], ["Si", "4i", 0.5042, 0, 0.1254]], "relaxed_in": "r²SCAN", "starting_structure": "a guess, made by putting other elements into a structure that a learned potential had relaxed, and scaling its cell"}, "values": {"is_altermagnet": false, "largest_spin_moment_within_a_sphere_μB": 0.92}, "ground_state": {"method": "r²SCAN", "program": "dft", "energy_above_hull_meV_per_atom": 106, "magnetic_order": "antiferromagnetic"}, "notes_on_the_results": {"notes": ["It isn't an altermagnet, since a translation takes one spin's atoms to the other's, which makes the two spins' bands the same at every k-point. None of the orders that were searched is one.", "The remaining notes are on the crystal's structure and ground state.", "DFT often gives a metal weak moments that the real one lacks, so this one's may not be real."]}}